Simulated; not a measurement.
{"material": "amorphous Ge₂₄Sn₁₄Te₆₂", "family": "selector and phase-change alloys", "design": {"base": "Te", "second": "Ge", "second_percent": 24, "third": "Sn", "third_percent": 14, "fourth": null, "fourth_percent": 0}, "nominal_atomic_percent": {"Ge": 24.0, "Sn": 14.0, "Te": 62.0}, "method": "One cell of this glass, which learned potentials quenched from the melt and DFT then relaxed. One cell's values scatter about the glass's. The melts were cooled under a load, which was chosen to bring six trial glasses near their measured densities. So fast a quench leaves more disorder than a real glass has, and the composition may really crystallise or unmix. VASP then calculated the cells in r²SCAN+rVV10 at one k-point, without spin. A cell counts as relaxed if no force is over 0.15 eV/Å. A learned potential proposes how the ions follow a strain or a field, and directions in which it slides are pinned. That can leave one cell's modulus a fifth too high. The moduli are Voigt's averages, an upper bound. Neighbours are counted within 0.4 Å of the sum of their covalent radii but not across four-membered rings, and their means are over the atoms. The mean bond length averages each kind of bond's median. The formation energy is from the elements' crystals and molecules, whose runs had their own cutoff and k-meshes, with no correction. The electrons' responses are plain r²SCAN's. The spectrum is of independent electrons on a finer mesh, with the empty bands raised by HSE06's shift. Tauc's line is fitted where α is 100,000 to 400,000 per cm. The index is at 1550 nm, from that spectrum alone. The index leaves out the defects' absorption, below the Tauc gap or under 0.25 eV in r²SCAN. A nearly gapless cell's index can be a fifth from the others'.", "check_against_measurements": {"summary": "Against measurements on chalcogenide films and glasses, this method's mean error, and its root-mean-square error in a change, were: density 3% low and 4% (32 cases, and 1 with no value); Young's modulus 14% low and 20% (32 cases); index 7% high and 11% (18 cases); dielectric constant κ 4% high and 24% (8 cases, and 2 with no value); Tauc gap 22% low and 29% (27 cases). Over amorphous materials of all sorts, they were 1% high and 2% for 50 bond lengths, and 1% high and 13% for 53 coordination numbers. Between like materials the Tauc gap did no better than predicting no change. There were too few cases to judge dielectric constant κ. No formation energy or thermal conductivity was compared.", "properties": {"density": {"bar": "met", "least_change_taken_as_resolved": "10%"}, "Young's modulus": {"bar": "missed, with an error in a change of 20%, against a bar of 13% and 44% for predicting no change", "least_change_taken_as_resolved": "22%"}, "refractive index": {"bar": "missed, with an error in a change of 11%, against a bar of 3.5% and 22% for predicting no change", "least_change_taken_as_resolved": "13%"}, "mean bond length": {"bar": "missed, with an error in a change of 2.7% among films, against a bar of 2% and 22% for predicting no change", "least_change_taken_as_resolved": "4%"}, "mean coordination number": {"bar": "missed, with an error in a change of 13% (15% among films), against a bar of 10% and 69% for predicting no change", "least_change_taken_as_resolved": "17%"}}, "failed": {"Tauc gap, between like materials": "an error in a change of 29%, against a bar of 9% and 24% for predicting no change"}}, "atoms_in_the_cell": {"Ge": 24, "Sn": 14, "Te": 62}, "density_g_per_cm3": 5.688, "youngs_modulus_gpa": 20.35, "mean_coordination": 2.82, "mean_bond_length_angstrom": 2.811, "formation_energy_ev_per_atom": -0.004, "refractive_index": 4.574, "bulk_modulus_gpa": 19.643, "shear_modulus_gpa": 7.666, "hse06_gap_between_levels_at_gamma_ev": 0.345, "failures": ["It gave no response to a field. Its gap in r²SCAN is under 0.25 eV, which is too narrow for a finite field."], "structure_from_the_learned_potential": {"cubic_cell_side_angstrom": 14.772, "positions_angstrom": {"Ge": [[13.816, 12.277, 14.618], [8.911, 14.72, 4.564], [12.039, 6.722, 12.248], [13.799, 0.561, 1.907], [7.936, 10.348, 11.979], [4.236, 13.889, 0.61], [8.852, 4.799, 6.266], [1.551, 5.059, 8.003], [3.766, 11.58, 8.616], [2.237, 10.204, 2.978], [13.704, 2.812, 7.905], [5.471, 3.047, 13.771], [10.833, 9.515, 9.43], [9.765, 10.305, 0.255], [5.866, 8.003, 5.807], [13.14, 4.632, 0.334], [4.04, 8.747, 12.325], [2.569, 1.02, 0.717], [14.729, 10.116, 11.533], [9.565, 13.308, 9.855], [9.159, 4.78, 13.843], [0.348, 11.481, 6.551], [4.871, 4.91, 5.03], [6.025, 9.319, 0.401]], "Sn": [[7.681, 1.715, 1.47], [12.324, 1.59, 12.118], [14.066, 8.155, 3.341], [12.254, 6.044, 6.475], [1.272, 6.534, 11.429], [9.267, 8.673, 4.141], [12.816, 12.377, 3.3], [1.218, 14.713, 8.532], [10.34, 11.597, 6.274], [5.12, 6.403, 9.325], [14.532, 3.797, 4.123], [8.316, 1.49, 11.707], [2.725, 13.747, 4.468], [1.975, 8.219, 0.776]], "Te": [[0.158, 6.48, 5.636], [8.38, 8.186, 1.322], [8.694, 0.612, 8.465], [1.538, 12.621, 2.04], [7.589, 13.618, 6.56], [2.538, 10.45, 5.655], [2.13, 1.701, 3.243], [5.34, 0.288, 2.944], [4.366, 7.475, 2.545], [11.38, 14.168, 5.23], [2.484, 13.289, 12.442], [2.949, 3.312, 14.274], [3.617, 6.652, 6.644], [4.684, 12.324, 11.093], [13.028, 10.118, 5.785], [13.739, 4.367, 12.575], [13.336, 8.612, 9.745], [5.256, 2.679, 6.234], [13.16, 12.204, 12.065], [11.506, 6.78, 3.693], [0.345, 5.645, 1.697], [12.017, 3.162, 5.981], [4.965, 10.872, 2.574], [4.765, 1.072, 9.765], [6.371, 10.465, 4.945], [6.094, 0.517, 13.766], [3.266, 10.516, 14.043], [4.014, 14.158, 7.546], [11.794, 13.842, 0.771], [8.863, 2.461, 4.112], [10.376, 9.445, 12.116], [7.243, 6.074, 4.472], [6.204, 3.745, 11.44], [13.767, 5.07, 9.183], [6.58, 8.119, 12.19], [0.051, 13.955, 5.775], [12.658, 9.814, 0.805], [9.542, 5.484, 11.257], [11.086, 6.299, 0.146], [0.242, 0.656, 14.306], [3.031, 8.615, 9.95], [1.369, 2.599, 6.894], [6.877, 4.64, 0.612], [9.694, 7.058, 7.614], [2.847, 4.432, 10.25], [3.357, 6.52, 13.525], [12.332, 2.85, 2.06], [6.942, 3.976, 7.99], [13.081, 0.685, 9.237], [7.323, 11.677, 14.14], [7.115, 8.479, 8.036], [9.94, 2.311, 14.084], [2.412, 1.096, 11.175], [7.695, 13.443, 2.606], [10.134, 11.203, 2.87], [11.667, 12.12, 8.871], [7.631, 11.557, 9.664], [10.553, 3.074, 10.161], [1.004, 11.764, 9.11], [14.127, 8.394, 13.674], [10.138, 13.868, 12.268], [3.761, 4.727, 2.714]]}}, "structure_relaxed_by_dft": {"cubic_cell_side_angstrom": 14.894, "positions_angstrom": {"Ge": [[14.088, 12.552, 14.636], [9.06, 0.047, 4.562], [12.238, 6.571, 12.456], [14.067, 0.552, 2.039], [8.024, 10.265, 11.969], [4.582, 13.977, 0.764], [9.01, 5.039, 6.508], [1.501, 5.133, 8.046], [3.809, 11.714, 8.409], [1.418, 9.877, 3.09], [13.834, 2.925, 8.077], [5.46, 3.013, 13.939], [10.956, 9.639, 9.471], [9.948, 10.414, 0.293], [5.779, 8.109, 5.523], [13.372, 4.791, 0.538], [4.075, 8.805, 12.311], [2.695, 0.843, 0.759], [14.826, 10.225, 11.677], [9.528, 13.42, 9.974], [9.25, 4.753, 14.111], [0.293, 11.504, 6.602], [5.188, 4.812, 5.097], [6.13, 9.419, 0.289]], "Sn": [[7.791, 1.693, 1.536], [12.404, 1.538, 12.224], [13.915, 8.335, 3.543], [12.291, 6.322, 6.793], [1.232, 6.51, 11.526], [9.271, 8.859, 4.175], [12.92, 12.516, 3.247], [1.206, 14.853, 8.406], [10.326, 11.832, 6.319], [5.009, 6.601, 9.249], [14.814, 4.145, 4.431], [8.477, 1.59, 11.976], [2.774, 13.631, 4.373], [2.055, 8.353, 0.684]], "Te": [[0.077, 6.92, 5.973], [8.479, 8.299, 1.305], [8.632, 0.616, 8.594], [1.368, 12.326, 2.071], [7.667, 13.868, 6.543], [2.367, 10.274, 5.586], [2.034, 1.431, 3.245], [5.464, 0.357, 3.043], [4.246, 7.568, 2.653], [11.506, 14.35, 5.228], [2.466, 13.231, 12.181], [2.946, 3.207, 14.51], [3.628, 6.403, 6.57], [4.777, 12.308, 10.928], [12.917, 10.31, 5.917], [13.984, 4.301, 12.952], [13.488, 8.818, 9.774], [5.656, 2.693, 6.525], [13.283, 12.367, 12.105], [11.499, 6.781, 3.89], [0.355, 6.121, 1.878], [12.278, 3.462, 6.041], [4.897, 10.745, 2.396], [4.856, 1.02, 9.732], [6.421, 10.593, 4.731], [6.11, 0.48, 13.876], [3.337, 10.661, 14.035], [4.054, 14.335, 7.462], [11.981, 13.946, 0.775], [8.92, 2.56, 4.123], [10.483, 9.43, 12.129], [7.487, 6.153, 4.553], [6.097, 3.679, 11.555], [13.828, 5.194, 9.384], [6.606, 8.062, 11.983], [0.119, 13.972, 5.71], [12.764, 9.8, 0.986], [9.664, 5.416, 11.497], [11.238, 6.381, 0.193], [0.313, 0.42, 14.503], [2.805, 8.665, 10.021], [1.36, 2.683, 6.905], [6.865, 4.59, 0.725], [9.596, 7.407, 7.751], [2.868, 4.467, 10.261], [3.389, 6.593, 13.598], [12.735, 2.925, 2.248], [7.1, 4.295, 8.254], [13.213, 0.685, 9.255], [7.386, 11.672, 14.075], [6.902, 8.638, 7.93], [10.164, 2.313, 14.327], [2.436, 0.998, 11.074], [7.809, 13.537, 2.672], [10.19, 11.383, 2.892], [11.64, 12.332, 8.897], [7.736, 11.472, 9.621], [10.709, 3.101, 10.311], [1.098, 11.954, 9.128], [14.217, 8.499, 13.788], [10.156, 14.01, 12.395], [4.085, 4.651, 2.745]]}}, "run_times": ["melt and quench on a learned NEP in LAMMPS, and an anneal on PET-MAD-S 1.6, 6 runs (100 atoms): 845 to 1,338 s each on 4 vCPUs (AMD EPYC).", "r²SCAN+rVV10 relaxation in VASP, 6 runs (100 atoms): 548 to 2,118 s each on 16 vCPUs (AMD EPYC, Intel Xeon).", "r²SCAN response to a field in VASP (100 atoms): 2,632 s on 16 vCPUs (Intel Xeon).", "r²SCAN+rVV10 force constants in VASP (100 atoms): 430 s on 16 vCPUs (AMD EPYC).", "r²SCAN+rVV10 elastic constants in VASP, 6 runs (100 atoms): 701 to 1,207 s each on 16 vCPUs (AMD EPYC, Intel Xeon).", "HSE06 levels in VASP, 4 runs (100 atoms): 166 to 373 s each on 16 vCPUs (AMD EPYC).", "r²SCAN optical spectrum in VASP, 4 runs (100 atoms): 335 to 926 s each on 16 vCPUs (AMD EPYC, Intel Xeon).", "r²SCAN response to a field in VASP, with no result, 3 runs: 46 to 106 s each on 16 vCPUs (AMD EPYC)."]}